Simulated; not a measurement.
{"formula": "RbTlMoS4", "space_group": "Cmcm", "property": "band gap", "method": {"name": "HSE06, without phonons or spin–orbit coupling, but for the values that name the coupling", "program": "dft", "known_error": "In our tests on 150 semiconductors to which it gave 1 to 4 eV, HSE06 missed the measured gap by 0.3 eV on average, and was up to about 1 eV too narrow in ionic ones."}, "notes": ["The change that spin–orbit coupling makes to the gap is from HSE06 made self-consistent with it.", "Coordinates of k are in the reciprocal axes of the conventional cell."], "structure": {"cell": {"a": 7.069, "b": 11.903, "c": 10.226}, "sites": [["Rb", "4c", 0, 0.2929, 0.25], ["Tl", "4a", 0, 0, 0], ["Mo", "4c", 0, 0.639, 0.25], ["S", "8f", 0, 0.2551, 0.5763], ["S", "8g", 0.2526, 0.5314, 0.25]], "relaxed_in": "r²SCAN+rVV10", "starting_structure": "a calculated one from the Alexandria database"}, "values": {"band_gap_eV": 1.31, "gap_type": "indirect", "valence_top_at": "Γ", "conduction_bottom_at": "zone-boundary point k = (0, 1, 0)", "least_direct_gap_eV": 1.44, "least_direct_gap_at": "Γ", "band_gap_with_spin_orbit_eV": 1.27, "least_direct_gap_with_spin_orbit_eV": 1.41}, "ground_state": {"method": "r²SCAN+rVV10", "program": "dft", "energy_above_hull_meV_per_atom": 84, "band_gap_eV": 0.9, "band_gap_with_spin_orbit_eV": 0.86, "magnetic_order": "none"}, "run_times": {"this_property": ["HSE06 single point with band energies (14 atoms, 48 k-points, bands at 3 k-points): 40 s on 32 vCPUs (Intel Xeon).", "HSE06 single point (14 atoms, 48 k-points): 13 s on 32 vCPUs (Intel Xeon).", "HSE06 single point (14 atoms, 16 k-points): 14 s on 16 vCPUs (Intel Xeon).", "HSE06+SOC single point (14 atoms, 16 k-points): 98 s on 16 vCPUs (Intel Xeon).", "Together these used 58 vCPU-minutes."]}}